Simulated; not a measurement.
{"formula": "CuHg2GaSe4", "space_group": "I-42m", "property": "dielectric response", "method": {"name": "r²SCAN perturbation theory for the field, and r²SCAN+rVV10 finite displacements for the vibrations, at 0 K", "program": "dft", "known_error": "In our tests against measurements, in r²SCAN, electronic permittivities were typically 5% off (81 crystals)."}, "notes": ["HSE06, or a U, can also open a gap in a crystal that is really a metal, and an insulator's response then doesn't apply to it.", "The remaining notes are on the crystal's structure and ground state.", "The ground state's two gaps alone don't show whether spin–orbit coupling has inverted the bands.", "r²SCAN+rVV10 puts Cu's and Ag's filled d levels too high, so such a compound's gap is typically 0.6 to 1.1 eV too narrow, and can close."], "structure": {"cell": {"a": 5.789, "c": 11.952}, "sites": [["Cu", "2a", 0, 0, 0], ["Hg", "4d", 0, 0.5, 0.25], ["Ga", "2b", 0, 0, 0.5], ["Se", "8i", 0.2486, 0.2486, 0.1085]], "relaxed_in": "r²SCAN+rVV10", "starting_structure": "a calculated one, made by putting other elements into a structure from the Materials Project or the Crystallography Open Database and relaxing it with the learned potential PET-OMat"}, "values": {"static_permittivity": null, "electronic_permittivity": null, "ionic_permittivity": null, "refractive_index": null, "principal_refractive_indices": null, "birefringence": null, "reflectance_below_the_gap": null, "electronic_polarisability_Å3_per_formula_unit": null, "static_permittivity_tensor": null, "electronic_permittivity_tensor": null, "born_charges_e": null, "infrared_active_frequencies_cm-1": null, "permittivity_that_each_adds": null, "other_optical_frequencies_cm-1": null, "highest_polar_longitudinal_frequency_cm-1": null}, "ground_state": {"method": "r²SCAN+rVV10", "program": "dft", "energy_above_hull_meV_per_atom": 24, "magnetic_order": "none"}, "notes_on_the_results": {"notes": ["No permittivity is given. In r²SCAN+rVV10 the crystal has no gap, so it screens a steady field completely.", "The crystal has no gap in r²SCAN+rVV10, and a separate run found one of 0.48 eV in HSE06. Band gap in HSE06, with spin–orbit coupling: 0.38 eV, against 0.48 eV without it."]}}